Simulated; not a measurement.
{"formula": "Ba2(BO3)Br", "space_group": "P-3m1", "property": "point defect", "of": {"defect": "O vacancy"}, "method": {"name": "HSE06 supercell at one k-point, with the atoms held where r²SCAN left them after a search in PBEsol, and corrected for its size", "program": "VASP 6.6.1, with our DFT code for the band gap and the permittivities, and pydefect 0.10.1 for the correction", "known_error": "Seven anion vacancies' levels were 0.5 eV from measured ones on average."}, "notes": ["Charges from +2 to 0 were calculated, in a supercell of 56 atoms whose images lie 11.1 Å apart. There, at one mean-value k-point, away from Γ, VASP relaxed five defect structures with PBEsol, and then, with r²SCAN, the best at each charge that the defect held. A relaxation stops, often at its first step in the second functional, once it is predicted to gain under 4 meV more in the first or 8 meV in the second, and that gain is counted. One that runs out of steps may have up to 50 meV left. The size correction (after Kumagai and Oba) uses a static permittivity of 7.5 to 9.5 by axis.", "Only the nearest neighbours are listed, so longer bonds may be left out.", "The remaining notes are on the crystal's structure and ground state.", "The gap in r²SCAN is typically 20 to 30% too narrow, by our tests."], "caution": "Some of these results are doubtful; see the notes after them.", "structure": {"cell": {"a": 5.527, "c": 11.089}, "sites": [["Ba", "2d", "1/3", "2/3", 0.0733], ["Ba", "2d", "1/3", "2/3", 0.7019], ["B", "2c", 0, 0, 0.1322], ["O", "6i", 0.1449, 0.8551, 0.8681], ["Br", "2d", "1/3", "2/3", 0.3874]], "relaxed_in": "r²SCAN", "starting_structure": "a calculated one from the Open Quantum Materials Database"}, "values": {"host_band_gap_eV": 4.89, "stable_charges": [2, 1, 0], "further_charges_may_be_stable": true, "transition_levels": [{"charges": "+2/+1", "above_valence_band_eV": 2.8, "below_conduction_band_eV": 2.09}, {"charges": "+1/0", "above_valence_band_eV": 3.25, "below_conduction_band_eV": 1.64}]}, "ground_state": {"method": "r²SCAN", "program": "our DFT code", "energy_above_hull_meV_per_atom": 0, "magnetic_order": "none"}, "notes_on_the_results": {"notes": ["VASP then ran HSE06 on three of the defect's structures and on the perfect cell, with the atoms held. Those are the states that were stable in r²SCAN or might become so, and the hybrid hasn't tested any other charge. The valence-band top is the perfect cell's highest level, moved by r²SCAN's step from its k-point to the true top, and the gap of 4.9 eV is HSE06's by our DFT code.", "As the Fermi level rises through the gap, the defect's charge goes from +2 to +1, then 0. (+2/+1) lies 2.80 eV above the valence-band top and 2.09 eV below the conduction-band bottom. (+1/0) lies 3.25 eV above the valence-band top and 1.64 eV below the conduction-band bottom. No negative state was found to be stable in the gap.", "Counting from the valence-band top, the study from r²SCAN's energies, in the same gap, has (+2/+1) at 2.62 eV; (+1/0) at 3.27 eV.", "At a charge of +2, its nearest B (at first 1.39 Å away) moves about 0.4 Å outwards. At a charge of +1, with one unpaired electron and 78% of the atoms' spin on one B and two O, one O atom nearby moves 2.3 Å, into the empty site (so that the vacancy is then on that atom's site), and then has 1 B at 1.32 Å. At a charge of 0, its nearest B (at first 1.39 Å away) moves about 0.1 Å inwards.", "No run was made at a negative charge, since the search stops where PBEsol shows no level of the defect's own for more electrons, so such a state isn't ruled out.", "HSE06 often makes so wide a gap too narrow, by a few tenths of an eV or, in the widest, by over 2 eV, so levels may lie further from one edge or both than is given, and one just inside the true gap may be missed."]}, "run_times": {"this_property": ["Our DFT code, r²SCAN single point (14 atoms, 36 k-points): 6 s on 4 vCPUs (Intel Xeon).", "Our DFT code, HSE06 single point with band energies (14 atoms, 36 k-points, bands at 1 k-point): 27 s on 16 vCPUs (Intel Xeon).", "Our DFT code, r²SCAN single point with band energies (14 atoms, 81 k-points, bands at 4 k-points): 6 s on 4 vCPUs (Intel Xeon).", "Our DFT code, r²SCAN DFPT Γ-point phonons, permittivity and Born charges with their ground state (14 atoms, 36 k-points, further k-points of its own for the field's response): 22 s on 16 vCPUs (AMD EPYC).", "pydefect, finite-size charge corrections, 8 runs: 2 to 3 s each on 4 vCPUs (AMD EPYC), summing to 18 s.", "Its runs, timed or not, include those on the perfect crystal, and the semilocal search for the defect's structures."]}}